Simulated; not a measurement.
{"formula": "Rb3ReH8", "space_group": "I-42m", "property": "orbital make-up of the electronic states", "method": {"name": "r²SCAN, with Löwdin's projections of the states", "program": "our DFT code", "known_error": "In our tests on 61 crystals, our DFT code and VASP agreed within 0.05 eV on a centre and 1 point on a share nine times in ten, but another choice of orbitals often changes a share by 10 to 60% of itself, and typically moves a centre by 0.1 eV, or by 0.3 for an early metal's d and 0.7 for a metal's p."}, "notes": ["Our DFT code projects the states on free atoms' orbitals, made orthogonal by Löwdin's method, and our own script averages over energy, so counts and shares are approximate.", "A shell's centre is the mean energy of the middle 80% of its filled states, over all its element's atoms, and its marks are the means around their 10% and 90% points. Its count includes its share of the bonds, so a formally empty shell has one too.", "Energies are from the valence-band top, and states are counted down to −12 eV, or −17 for Rb 4p. A shell may have gaps between its marks, so its centre is a mean and needn't be a level. Weight in a distant band can pull a mark far out, and the centre too.", "The shares of the highest filled and the lowest empty state are means over any states that are degenerate with them. Those within 0.3 eV can differ, since a flatter band nearby can outweigh that state.", "These states are calculated without spin–orbit coupling, which would split Rb 4p and Re 5d.", "The remaining notes are on the crystal's structure and ground state.", "The gap in r²SCAN is typically 20 to 30% too narrow, by our tests."], "caution": "Some of these results are doubtful; see the notes after them.", "structure": {"cell": {"a": 6.55, "c": 8.279}, "sites": [["Rb", "2a", 0, 0, 0], ["Rb", "4d", 0, 0.5, 0.25], ["Re", "2b", 0, 0, 0.5], ["H", "8i", 0.1048, 0.1048, 0.3316], ["H", "8i", 0.1819, 0.1819, 0.5527]], "relaxed_in": "r²SCAN", "starting_structure": "a calculated one from the Alexandria database"}, "values": {"filled_shells": {"Rb 4p": {"electrons_per_atom": 6.0, "centre_eV": -12.1, "lower_mark_eV": -12.9, "upper_mark_eV": -11.7}, "Re 5d": {"electrons_per_atom": 6.3, "centre_eV": -2.71, "lower_mark_eV": -4.4, "upper_mark_eV": 0.0}, "H 1s": {"electrons_per_atom": 1.3, "centre_eV": -3.65, "lower_mark_eV": -6.4, "upper_mark_eV": -2.9}}, "shares_within_0.3_eV_of_the_valence_band_top_percent": {"Re 5d": 94, "the rest": 6}, "shares_within_0.3_eV_of_the_conduction_band_bottom_percent": {"Re 5d": 24, "H 1s": 17, "the rest": 59}, "shares_of_the_highest_filled_state_percent": {"Re 5d": 96, "the rest": 4}, "shares_of_the_lowest_empty_state_percent": {"H 1s": 7, "Re 5d": 3, "the rest": 91}}, "ground_state": {"method": "r²SCAN", "program": "our DFT code", "energy_above_hull_meV_per_atom": 0, "magnetic_order": "none"}, "notes_on_the_results": {"notes": ["The highest energy at which Rb 4p holds most of the states is −11.64 eV, and the next band begins 4.10 eV above that.", "The rest of the states lies in shells that aren't named, such as most elements' outer s, or in no orbital, as between the atoms. At the conduction-band bottom it is so large that the named shells are a poor description. Most metals' empty p shells aren't projected on, so their neighbours' counts and shares take in part of that weight."]}, "run_times": {"this_property": ["Our DFT code, r²SCAN single point with density of states (12 atoms, 6×6×6 k-mesh, 12×12×12 k-mesh for the density of states): 16 s on 16 vCPUs (AMD EPYC)."]}}